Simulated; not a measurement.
{"formula": "BaTa(PO4)2", "space_group": "C2/m", "property": "relaxed structure and formation energy", "method": {"name": "r²SCAN", "program": "dft", "known_error": "On oxides and halides in our tests, it missed measured formation enthalpies by 0.07 eV per atom and volumes by 1% on average. Its competing phases and elements may have used any of our builds. Put on one zero, their energies agreed within 0.13 meV per atom in nine of ten, but about one magnetic run in fifty ended in another state."}, "notes": ["A learned potential took the relaxation's first steps, and DFT finished it. No distortion of lower symmetry was looked for, except any that an order of spins or orbitals brings, so the crystal may be unstable against one.", "The values with spin–orbit coupling rest on a further run, with no atom moved and the spins started along c. All the others leave it out.", "The hull is built from a list of measured and predicted phases of these elements, in the same method. Most of those were relaxed by a learned potential and then loosely by DFT, which in a few left the potential's cell as it was.", "In our tests the cohesive energies of 22 transition metals missed by 0.4 eV per atom on average, and a compound carries its elements' errors in proportion.", "A label such as O1 counts that element's sites, in the structure's order.", "The formation energy is relative to bcc Ba, bcc Ta, black P (measured enthalpies usually start from red P or else from white P, which lies higher) and O₂ molecules.", "Our list of phases has no other structure of this formula, so none was compared.", "Its gap is called direct or indirect in the zone of the magnetic cell, which is twice as large as the crystal's primitive cell and folds its bands.", "The magnetic orders were compared without spin–orbit coupling, which is strong on Ta, and can change which is lowest.", "r²SCAN can choose the wrong magnetic order, or give one to a crystal that really has none."], "caution": "Some of these results are doubtful; see the notes after them.", "values": {"formation_energy_eV_per_atom": -2.805, "energy_above_hull_meV_per_atom": 72, "cohesive_energy_eV_per_atom": 6.1, "band_gap_eV": 0.94, "gap_is_direct": false, "least_direct_gap_eV": 1.02, "density_g_per_cm3": 4.81, "volume_Å3_per_atom": 14.63, "magnetic_order": "antiferromagnetic", "kind_of_order_is_decided_in_this_method": true, "net_moment_μB_per_formula_unit": 0.0, "formation_energy_with_spin_orbit_eV_per_atom": -2.805, "band_gap_with_spin_orbit_eV": 0.92, "dimensions_of_bonding": 3, "is_polar": false, "nearest_neighbours_Å": {"P–O": 1.51, "Ta–O": 1.95, "Ba–O": 2.79}, "neighbours": {"Ba": "10 O (4 at 2.79, 2 at 2.83 and 4 at 3.15 Å)", "Ta": "6 O (2 at 1.95 and 4 at 2.09 Å) [TaO₆ octahedron, angles 81 to 99°]", "P": "4 O (1 at 1.51 and 3 at 1.55 Å)", "O1": "1 P at 1.55 Å and 1 Ta at 1.95 Å (P–O–Ta 151°)", "O2": "1 P at 1.51 Å and 3 Ba (1 at 2.83 and 2 at 3.15 Å)", "O3": "1 P at 1.55 Å, 1 Ta at 2.09 Å (P–O–Ta 138°) and 1 Ba at 2.79 Å"}, "shortest_distances_of_other_pairs_Å": {"Ba–Ta": 3.99}, "lowest_mixture_of_other_formulas": [{"formula": "TaO(PO4)", "space_group": "Pnma", "share_of_atoms": 0.518, "formation_energy_eV_per_atom": -2.812, "structure_is_from": "the Materials Project"}, {"formula": "Ba2P2O7", "space_group": "Pnma", "share_of_atoms": 0.448, "formation_energy_eV_per_atom": -3.018, "structure_is_from": "the Materials Project"}, {"formula": "TaP2", "space_group": "C2/m", "share_of_atoms": 0.017, "formation_energy_eV_per_atom": -0.754, "structure_is_by_analogy": true}, {"formula": "BaTa2O6", "space_group": "Pbam", "share_of_atoms": 0.017, "formation_energy_eV_per_atom": -3.283, "structure_is_by_analogy": true}], "energy_above_that_mixture_meV_per_atom": 72}, "structure": {"cell": {"a": 8.424, "b": 5.249, "c": 7.971, "beta": 95.15}, "sites": [["Ba", "2a", 0, 0, 0], ["Ta", "2c", 0, 0, 0.5], ["P", "4i", 0.3655, 0, 0.7171], ["O", "4i", 0.2272, 0, 0.5753], ["O", "4i", 0.311, 0, 0.8924], ["O", "8j", 0.035, 0.2579, 0.3076]], "relaxed_in": "r²SCAN", "before_relaxation": {"source": "a calculated one from the Alexandria database", "space_group": "C2/m", "cell": {"a": 8.592, "b": 5.31, "c": 8.013, "beta": 94.3}, "sites": [["Ba", "2a", 0, 0, 0], ["Ta", "2c", 0, 0, 0.5], ["P", "4i", 0.3611, 0, 0.7169], ["O", "4i", 0.2228, 0, 0.5791], ["O", "4i", 0.3096, 0, 0.8945], ["O", "8j", 0.0406, 0.2586, 0.3104]]}}, "notes_on_the_results": {"notes": ["Through its 10 O, Ba shares edges with 6 Ba, 2 Ta and 4 P, and corners with 2 P. Through its 6 O, Ta shares edges with 2 Ba, and corners with 6 P. Through its 4 O, P shares edges with 2 Ba, and corners with 1 Ba and 3 Ta.", "Without a U, the gap in r²SCAN of a compound with moments on an open d shell can be several times too narrow."]}, "run_times": {"relaxation_and_ground_state": ["The learned potential PET-MAD, first guess at the structure, which DFT may not use (12 atoms): 20 s on 4 vCPUs (AMD EPYC).", "r²SCAN single point, 5 runs (12 atoms): from 9 s (64 k-points, light settings) to 15 s (48 k-points, spin-polarised) on 4 vCPUs (AMD EPYC), summing to 63 s.", "r²SCAN single point, 8 runs (spin-polarised): from 8 s (24 atoms, 32 k-points, light settings) to 29 s (24 atoms, 120 k-points) on 16 vCPUs (AMD EPYC), summing to 1.9 min.", "r²SCAN relaxation (12 atoms, 108 k-points, spin-polarised, 9 steps): 23 s on 16 vCPUs (AMD EPYC).", "r²SCAN single point with band energies, 4 runs (24 atoms, spin-polarised): from 18 s (45 k-points, bands at 14 k-points) to 81 s (120 k-points, bands at 215 k-points) on 16 vCPUs (AMD EPYC), summing to 2.9 min.", "r²SCAN+SOC single point with band energies (24 atoms, 45 k-points, bands at 14 k-points): 58 s on 16 vCPUs (AMD EPYC).", "Together these used 1.7 vCPU-hours."]}}